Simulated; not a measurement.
{"formula": "C12H10Br2", "space_group": "C2/c", "property": "spin–orbit splittings at the band edges", "method": {"name": "r²SCAN with spin–orbit coupling", "program": "dft", "known_error": "In our tests on 11 semiconductors with no atom heavier than tellurium, r²SCAN's split-off energies were typically 5% under the measured ones (in Carrier and Wei, arXiv:cond-mat/0403409), while its gaps are usually too narrow, and its spin splittings have had only one test against measurement (Sakano et al., arXiv:1205.3005)."}, "notes": ["The bands, and so the gap, were made self-consistent with spin–orbit coupling, with no atom moved.", "The crystal has an inversion, which with time reversal keeps every level twofold, so no band's spins are split.", "Coordinates of k are in the reciprocal axes of the conventional cell.", "The remaining notes are on the crystal's structure and ground state.", "In a crystal of molecules, the gap in r²SCAN+rVV10 was typically 35 to 45% narrower than by G₀W₀ in our tests."], "values": {"r²SCAN_gap_without_the_coupling_eV": 3.03, "r²SCAN_gap_with_the_coupling_eV": 3.03, "valence_top_at": "near k = (0.42, 0.39, 0.1)", "conduction_bottom_at": "Γ", "valence_spin_splitting_meV": 0, "valence_spin_splitting_coefficient_α_eV_Å": 0, "conduction_spin_splitting_meV": 0, "conduction_spin_splitting_coefficient_α_eV_Å": 0}, "structure": {"cell": {"a": 20.31, "b": 3.919, "c": 12.621, "beta": 95.69}, "sites": [["C", "8f", 0.0648, 0.1491, 0.354], ["C", "8f", 0.1362, 0.1608, 0.3967], ["C", "8f", 0.1585, 0.3021, 0.4935], ["C", "8f", 0.1843, 0.0217, 0.3358], ["C", "8f", 0.2263, 0.3206, 0.5326], ["C", "8f", 0.2495, 0.4713, 0.6306], ["H", "8f", 0.0348, 0.0176, 0.4087], ["H", "8f", 0.0444, 0.4066, 0.3428], ["H", "8f", 0.0594, 0.0185, 0.2774], ["H", "8f", 0.1675, 0.0955, 0.76], ["H", "8f", 0.2146, 0.4159, 0.1797], ["Br", "8f", 0.0943, 0.4837, 0.5789]], "relaxed_in": "r²SCAN+rVV10", "starting_structure": "a measured one from the Crystallography Open Database"}, "ground_state": {"method": "r²SCAN+rVV10", "program": "dft", "energy_above_hull_meV_per_atom": 121, "magnetic_order": "none"}, "notes_on_the_results": {"notes": ["Without the coupling, neither edge is a threefold level that lies clear of the other bands, so no split-off energy is given."]}, "run_times": {"this_property": ["r²SCAN single point (48 atoms, 20 k-points): 9 s on 4 vCPUs (Intel Xeon).", "r²SCAN single point (48 atoms, 80 k-points): 11 s on 16 vCPUs (AMD EPYC).", "r²SCAN single point with band energies, 2 runs (48 atoms, 20 k-points): 8 s (bands at 12 k-points) and 10 s (bands at 62 k-points) on 16 vCPUs (AMD EPYC).", "r²SCAN+SOC single point with band energies (48 atoms, 20 k-points, with a search for the band edges over many further k-points): 20 s on 16 vCPUs (AMD EPYC).", "Together these used 14 vCPU-minutes."]}}